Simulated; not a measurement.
{"material": "amorphous C₃₈Si₃₇H₂₅ at 1.793 g/cm³", "family": "covalent amorphous films", "design": {"base": "Si", "second": "H", "second_percent": 25, "third": "C", "third_percent": 38, "fourth": null, "fourth_percent": 0, "packing": 75}, "nominal_atomic_percent": {"C": 38.0, "H": 25.0, "Si": 37.0}, "method": "One cell of this glass, which learned potentials quenched from the melt and DFT then relaxed. One cell's values scatter about the glass's. Springs hindered gas molecules from forming while it was hot, and where there is Si they also hinder any O from bonding to C or H. The density is an input. So fast a quench leaves far more dangling bonds than a real film has, and the composition may really crystallise or unmix. VASP then calculated the cells in r²SCAN+rVV10 at one k-point, without spin. A cell counts as relaxed if no force is over 0.15 eV/Å. A learned potential proposes how the ions follow a strain or a field, and directions in which it slides are pinned. That can leave one cell's modulus a fifth too high. The moduli are Voigt's averages, an upper bound. Neighbours are counted within 0.4 Å of the sum of their covalent radii but not across four-membered rings, and their means are over the atoms other than hydrogen. The mean bond length averages each kind of bond's median, and leaves out bonds to hydrogen. The formation energy is from the elements' crystals and molecules, whose runs had their own cutoff and k-meshes, with no correction. The electrons' responses are plain r²SCAN's. The spectrum is of independent electrons on a finer mesh, with the empty bands raised by HSE06's shift. The index is at 633 nm, from ε∞ in a finite field, with that spectrum's dispersion. A defect's absorption can pull a cell's index below √ε∞.", "check_against_measurements": {"summary": "Against measurements on deposited films, at their measured densities, this method's mean error, and its root-mean-square error in a change, were: Young's modulus 15% high and 31% (9 cases, and 4 with no value); index 31% high and 76% (10 cases, and 7 with no value); dielectric constant κ 4% low and 23% (13 cases, and 1 with no value). Over amorphous materials of all sorts, they were 1% high and 2% for 50 bond lengths, and 1% high and 13% for 53 coordination numbers. The index did no better than predicting no change. No formation energy or thermal conductivity was compared.", "properties": {"Young's modulus": {"bar": "missed, with an error in a change of 31%, against a bar of 22% and 143% for predicting no change", "least_change_taken_as_resolved": "37%"}, "dielectric constant κ": {"bar": "missed, with an error in a change of 23%, against a bar of 15% and 40% for predicting no change", "least_change_taken_as_resolved": "27%"}, "mean bond length": {"bar": "missed, with an error in a change of 2.7% among films, against a bar of 2% and 22% for predicting no change", "least_change_taken_as_resolved": "4%"}, "mean coordination number": {"bar": "missed, with an error in a change of 13% (15% among films), against a bar of 10% and 69% for predicting no change", "least_change_taken_as_resolved": "17%"}}, "failed": {"refractive index": "an error in a change of 76%, against a bar of 3.5% and 18% for predicting no change"}}, "atoms_in_the_cell": {"C": 46, "H": 30, "Si": 45}, "density_g_per_cm3": 1.793, "youngs_modulus_gpa": 95.367, "mean_coordination": 3.978, "mean_bond_length_angstrom": 1.896, "formation_energy_ev_per_atom": 0.096, "pressure_gpa": -1.438, "bulk_modulus_gpa": 50.26, "shear_modulus_gpa": 40.281, "failures": [], "structure_from_the_learned_potential": {"cubic_cell_side_angstrom": 11.959, "positions_angstrom": {"C": [[9.532, 9.474, 0.366], [2.158, 11.607, 3.471], [5.222, 1.836, 7.733], [6.91, 11.776, 0.829], [6.32, 8.873, 11.442], [2.401, 2.666, 2.185], [5.138, 3.695, 3.647], [8.526, 1.605, 7.527], [7.383, 4.019, 8.14], [3.354, 1.96, 5.221], [7.443, 4.161, 11.091], [7.228, 2.561, 2.436], [0.618, 5.286, 1.088], [4.585, 11.427, 5.692], [6.627, 1.253, 5.159], [1.928, 0.45, 9.906], [0.061, 8.081, 10.896], [11.791, 0.412, 2.08], [9.154, 1.684, 0.245], [8.729, 11.747, 9.978], [11.327, 0.438, 8.346], [4.596, 0.509, 8.324], [10.898, 5.226, 10.891], [2.181, 6.249, 10.484], [2.763, 0.357, 0.775], [4.315, 9.916, 1.697], [9.328, 4.49, 1.538], [2.54, 2.63, 8.208], [2.947, 9.339, 11.015], [8.782, 6.655, 11.345], [6.663, 1.628, 10.197], [9.899, 2.77, 9.487], [4.819, 0.771, 2.933], [11.712, 2.767, 0.204], [1.769, 0.312, 6.704], [2.533, 3.305, 11.331], [11.415, 11.275, 11.282], [9.2, 9.123, 9.65], [9.89, 6.325, 10.594], [4.765, 11.149, 10.971], [0.951, 9.4, 1.542], [4.892, 4.203, 9.832], [6.536, 5.582, 1.541], [5.165, 2.623, 0.696], [4.733, 9.334, 8.353], [7.133, 10.958, 7.391]], "H": [[4.705, 9.293, 2.508], [4.074, 5.379, 0.178], [2.962, 7.583, 1.25], [4.394, 4.393, 7.158], [6.612, 10.734, 3.732], [11.117, 7.498, 8.283], [11.786, 10.241, 6.633], [6.76, 6.081, 2.487], [0.808, 2.972, 5.925], [9.869, 2.196, 2.874], [9.264, 9.85, 1.354], [0.893, 5.801, 2.007], [7.665, 3.821, 4.876], [6.976, 4.313, 7.161], [10.017, 4.083, 6.965], [6.674, 6.427, 9.466], [7.699, 11.466, 1.525], [5.984, 7.972, 0.015], [4.811, 4.584, 4.189], [8.933, 11.78, 5.446], [11.67, 10.195, 3.864], [11.797, 1.436, 8.269], [0.631, 10.162, 9.121], [11.28, 0.359, 5.568], [11.294, 0.891, 2.934], [0.738, 8.463, 2.078], [5.744, 6.145, 1.045], [9.374, 4.996, 2.511], [5.379, 8.516, 8.024], [3.713, 9.047, 8.079]], "Si": [[0.342, 11.51, 9.685], [1.684, 2.486, 9.865], [4.23, 3.388, 8.24], [3.78, 2.434, 3.512], [5.695, 10.408, 0.444], [0.595, 10.745, 2.815], [5.757, 11.815, 4.274], [8.158, 10.442, 8.765], [4.753, 9.425, 10.252], [9.65, 0.981, 8.847], [6.933, 2.163, 8.357], [2.895, 11.381, 11.149], [1.978, 2.235, 6.45], [10.57, 7.796, 9.622], [0.007, 11.708, 6.734], [8.811, 2.969, 10.9], [1.368, 3.583, 0.844], [2.802, 9.017, 0.925], [1.854, 7.988, 10.405], [6.787, 2.823, 4.204], [9.112, 3.363, 7.875], [11.454, 3.431, 10.314], [3.427, 4.919, 10.878], [5.371, 0.407, 9.906], [5.926, 3.856, 1.981], [2.735, 0.701, 8.288], [6.081, 1.294, 1.69], [10.946, 4.46, 0.677], [5.869, 3.1, 11.047], [3.386, 2.165, 0.598], [5.292, 10.876, 7.364], [2.844, 0.068, 5.195], [11.586, 9.468, 0.156], [8.268, 8.465, 11.24], [8.916, 2.676, 1.852], [7.875, 0.385, 6.318], [1.6, 0.984, 2.165], [11.045, 0.985, 0.429], [4.964, 1.384, 5.994], [7.836, 0.626, 11.351], [0.547, 6.183, 11.359], [3.609, 11.524, 2.271], [6.642, 4.956, 9.54], [8.03, 5.34, 0.457], [9.773, 10.546, 10.835]]}}, "structure_relaxed_by_dft": {"cubic_cell_side_angstrom": 11.959, "positions_angstrom": {"C": [[9.529, 9.471, 0.369], [2.156, 11.613, 3.46], [5.237, 1.85, 7.747], [6.868, 11.769, 0.844], [6.334, 8.885, 11.408], [2.429, 2.653, 2.136], [5.162, 3.689, 3.696], [8.523, 1.602, 7.52], [7.388, 4.028, 8.15], [3.344, 1.947, 5.21], [7.405, 4.218, 11.126], [7.242, 2.552, 2.464], [0.618, 5.277, 1.081], [4.581, 11.433, 5.71], [6.63, 1.219, 5.166], [1.936, 0.442, 9.892], [0.064, 8.063, 10.873], [11.784, 0.392, 2.056], [9.123, 1.628, 0.225], [8.696, 11.704, 9.962], [11.308, 0.428, 8.349], [4.652, 0.501, 8.368], [10.913, 5.188, 10.882], [2.173, 6.234, 10.456], [2.749, 0.341, 0.752], [4.304, 9.917, 1.694], [9.329, 4.454, 1.538], [2.546, 2.619, 8.189], [2.97, 9.33, 10.99], [8.813, 6.649, 11.35], [6.806, 1.742, 10.225], [9.845, 2.75, 9.523], [4.803, 0.785, 2.935], [11.713, 2.746, 0.203], [1.764, 0.311, 6.7], [2.509, 3.321, 11.294], [11.425, 11.243, 11.262], [9.229, 9.107, 9.641], [9.903, 6.296, 10.574], [4.785, 11.174, 10.93], [0.967, 9.389, 1.526], [4.887, 4.248, 9.815], [6.576, 5.616, 1.608], [5.177, 2.691, 0.747], [4.71, 9.347, 8.328], [7.179, 10.902, 7.346]], "H": [[4.687, 9.315, 2.529], [4.063, 5.368, 0.191], [2.987, 7.572, 1.239], [4.385, 4.399, 7.142], [6.566, 10.71, 3.702], [11.129, 7.481, 8.255], [11.738, 10.255, 6.619], [6.819, 6.105, 2.561], [0.772, 2.948, 5.915], [9.889, 2.156, 2.843], [9.292, 9.863, 1.363], [0.915, 5.777, 2.002], [7.693, 3.787, 4.923], [6.978, 4.323, 7.172], [10.056, 4.104, 6.988], [6.699, 6.462, 9.461], [7.663, 11.48, 1.548], [5.982, 7.97, 11.916], [4.804, 4.553, 4.262], [8.955, 11.822, 5.41], [11.689, 10.158, 3.859], [11.763, 1.437, 8.295], [0.643, 10.153, 9.079], [11.279, 0.402, 5.56], [11.311, 0.858, 2.934], [0.754, 8.448, 2.064], [5.757, 6.172, 1.139], [9.386, 4.935, 2.525], [5.259, 8.48, 7.94], [3.649, 9.176, 8.084]], "Si": [[0.357, 11.503, 9.668], [1.672, 2.479, 9.845], [4.232, 3.398, 8.244], [3.789, 2.428, 3.49], [5.656, 10.416, 0.425], [0.602, 10.741, 2.807], [5.734, 11.806, 4.273], [8.173, 10.405, 8.736], [4.786, 9.479, 10.213], [9.626, 0.985, 8.859], [6.941, 2.168, 8.367], [2.926, 11.365, 11.133], [1.972, 2.235, 6.441], [10.584, 7.767, 9.607], [11.958, 11.723, 6.723], [8.553, 2.83, 10.813], [1.395, 3.555, 0.823], [2.814, 9.013, 0.908], [1.874, 7.971, 10.443], [6.807, 2.801, 4.23], [9.12, 3.367, 7.875], [11.411, 3.379, 10.329], [3.434, 4.913, 10.867], [5.02, 0.832, 10.164], [5.953, 3.881, 2.026], [2.776, 0.702, 8.274], [6.067, 1.325, 1.698], [10.942, 4.439, 0.682], [5.808, 3.102, 11.049], [3.45, 2.116, 0.427], [5.327, 10.908, 7.401], [2.848, 0.064, 5.194], [11.61, 9.454, 0.137], [8.283, 8.454, 11.246], [8.917, 2.63, 1.823], [7.885, 0.371, 6.313], [1.599, 0.994, 2.111], [11.0, 0.988, 0.42], [4.959, 1.377, 6.008], [7.792, 0.559, 11.35], [0.538, 6.162, 11.344], [3.603, 11.536, 2.258], [6.645, 4.979, 9.559], [8.039, 5.339, 0.479], [9.775, 10.536, 10.824]]}}, "run_times": ["melt and quenches on learned NEPs in LAMMPS, and an anneal on PET-MAD-S 1.6, 6 runs (119 to 121 atoms): 5,315 to 5,813 s each on 4 vCPUs (AMD EPYC).", "r²SCAN+rVV10 relaxation in VASP, 6 runs (119 to 121 atoms): 696 to 1,643 s each on 16 vCPUs (AMD EPYC, Intel Xeon).", "r²SCAN response to a field in VASP, 2 runs (120 to 121 atoms): 746 to 1,834 s each on 16 vCPUs (AMD EPYC, Intel Xeon).", "r²SCAN response to a field in VASP (again, by damped steps, as the Born charges had missed their sum rule), 2 runs (120 to 121 atoms): 1,378 to 4,973 s each on 16 vCPUs (AMD EPYC, Intel Xeon).", "r²SCAN+rVV10 force constants in VASP, 2 runs (120 to 121 atoms): 771 to 1,187 s each on 16 vCPUs (AMD EPYC, Intel Xeon).", "r²SCAN+rVV10 elastic constants in VASP, 6 runs (119 to 121 atoms): 1,138 to 2,838 s each on 16 vCPUs (AMD EPYC, Intel Xeon).", "HSE06 levels in VASP, 4 runs (119 to 121 atoms): 129 to 1,178 s each on 16 vCPUs (AMD EPYC, Intel Xeon).", "r²SCAN optical spectrum in VASP, 4 runs (119 to 121 atoms): 382 to 863 s each on 16 vCPUs (AMD EPYC, Intel Xeon).", "r²SCAN response to a field in VASP, with no result, 2 runs: 82 to 118 s each on 16 vCPUs (AMD EPYC, Intel Xeon)."]}